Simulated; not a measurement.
{"title": "CF₃• breaking the last Si–O back bond of (*O)SiF₃, from the Si side, on amorphous SiO₂ with 4.1 F per nm² (after 1 HF), at site 2", "sort": "a radical's attack on the last back bond", "process": "chemical etching, by neutral molecules or atoms in a vacuum, with no ions, light or solvent", "equation": "(*O)SiF₃ + CF₃(g) → *O• + SiF₃(CF₃)(g)", "notation": "A star marks an atom that is bound to the rest of the solid, a dot a dangling bond, and (g) one molecule or atom in the gas.", "surface": "amorphous SiO₂ with 4.1 F per nm². The surface had already been through (*O)₂SiF₂ + HF(g) → (*O)SiF₃ + *OH. Each earlier step gave the lowest such product that a search found, whatever its barrier. The values are those of this slab's site 2 alone, and a glass's other sites can differ widely, even with the same formula.", "molecules": ["CF₃, trifluoromethyl radical"], "series": [{"series": "A radical breaks one of a surface atom's bonds (the surface: amorphous SiO₂ with 4.1 F per nm²; the site: 2; the bond: to *O (a back bond); the atom's end groups: F₃; the atom's bonds to the solid: 1; the atom that the radical attacks: the reacting one; the earlier steps: 1 × HF)", "what_changes": "the etchant", "here": "CF₃"}, {"series": "A radical breaks one of a surface atom's bonds (the etchant: CF₃; the surface: amorphous SiO₂ with 4.1 F per nm²; the site: 2; the bond: to *O (a back bond); the atom's end groups: F₃; the atom's bonds to the solid: 1; the earlier steps: 1 × HF)", "what_changes": "the atom that the radical attacks", "here": "the reacting one"}, {"series": "A radical breaks one of a surface atom's bonds (the etchant: CF₃; the atom's end groups: F₃; the atom's bonds to the solid: 1; the atom that the radical attacks: the reacting one; the earlier steps: 1 × HF; the kind of bond: one to the solid)", "what_changes": "the surface and its site", "here": "amorphous SiO₂ with 4.1 F per nm²; site 2; (*O)SiF₃; bond to *O (a back bond)"}, {"series": "A radical breaks one of a surface atom's bonds (the etchant: CF₃; the surface: amorphous SiO₂ with 4.1 F per nm²; the site: 2; the atom's end groups at first: F₂; the atom that the radical attacks: the reacting one; the kind of bond: one to the solid; the earlier steps' gas: HF)", "what_changes": "the number of earlier steps on that atom", "here": "1, (*O)SiF₃, bond to *O (a back bond)"}], "method": {"slab": "The slab was cut from a glass that the learned potential PET-MAD-S 1.6 quenched from the melt, and that r²SCAN+rVV10 relaxed to zero stress. Its lower part is held, and the cut bonds there are capped with H or OH. That potential chose which silanols to condense, and annealed the top, and r²SCAN+rVV10 then chose among several forms. F took the place of every silanol's OH, and one Si bears two. For this record DFT relaxed all but the 34 held atoms of the slab's 97 (Si₂₉H₇O₅₄F₇), in a periodic cell of 12.05 by 12.04 Å at 91° (1.45 nm²) that is 27.5 Å high.", "dft": "Plane-wave PAW DFT, with a cutoff of 570 eV (around which the plane waves fade out), the Γ point alone, Gaussian smearing of 0.01 eV and a dipole correction. Each gas is one molecule in a box, at the same cutoff. Structures were converged on r²SCAN+rVV10's own forces, to 0.03 eV/Å unless a doubt says otherwise, by our optimiser, in which a learned potential only chooses the next point. Each energy is then a single point with a search for lower electronic states, magnetic ones included. The values in HSE06-D3(BJ), rev-vdW-DF2 and RPBE are such single points on r²SCAN+rVV10's structures, and not those methods' own minima or saddles. RPBE has no dispersion term, so can put a state that dispersion binds, as it does a large adsorbed molecule, far too high.", "search": "Paths were searched with the potential PET-MAD (PET-MAD-S 1.6, learned from r²SCAN without spin), with D3(BJ) added. From 1 choice of reacting atoms it relaxed 133 poses with the bonds half made, tried to climb from 27 of them to saddles, and drove the bonds from 10 other starts, and found 24 paths, repeats included. One of the lowest paths was then tried in DFT. Each saddle has a negative curvature in DFT, and was followed down on both sides. A lower path, or another reaction altogether, may exist. Any barrier between the gas and the path's start wasn't searched for in DFT. Beside those counts, a second search from 31 new starts, with another learned potential, offered DFT one further path. The path that is given came from it. Paths that begin after some other reaction were refused. The lowest product was also sought by a second search, from new starts. In a further try DFT led the etchant to the bond along 5 open lines, which PET-MAD had helped to choose. On a line, one of the etchant's atoms was held near points 0.2 Å apart while the rest relaxed roughly, and was then let go. Saddles were sought freely from the humps of any line that ended as asked. Of 5 starts, none gave the step's new bonds with no other change, and none took the etchant to another atom or bond.", "clusters": "A value “on a cluster” is the slab's in HSE06-D3(BJ), plus the named method's less HSE06-D3(BJ)'s on CH3F6OSi2, which is cut from each structure around the reacting atoms, with H on its 3 cut bonds. A gas is its own cluster. Those runs are the DFT code's, all-electron and scalar-relativistic, with the functionals in x2c-TZVPPall with added diffuse functions, and with no counterpoise correction. CCSD(T) is on restricted Hartree–Fock orbitals, with a frozen core and frozen natural orbitals, in x2c-TZVPPall, and MP2 adds the step to x2c-QZVPPall with diffuse functions, without extrapolating. Whatever the cluster leaves out, such as most of a molecule's binding by dispersion, stays the hybrid's. As a test of the cut, the change from r²SCAN+rVV10 to HSE06-D3(BJ) in the barrier differs by 0.04 eV between cluster and slab, or 1% of that value.", "zero_point_terms": "They are harmonic, from the vibrations of 10 atoms at and around the reacting bonds, with all the others held.", "warnings": "The optimiser's points go through the program's interface for dynamics, which can warn of a trajectory's energy whenever the search jumps to an unrelated structure. A real change of electronic state at a given structure shows against its single point, and is then listed as a doubt."}, "known_errors": ["For five abstractions of H from silanes and germane by H or Br atoms in the gas, whose measured activation energies are 0.03 to 0.22 eV, r²SCAN+rVV10 and HSE06-D3(BJ) gave no barrier, and CCSD(T) on r²SCAN+rVV10's paths was 67% too low, so all missed our mark. The highest step of one atom's removal didn't predict the measured activation energies of eight whole etches of Si and SiO₂, and missed our mark. Three of those, all by halogens or their atoms, had a stage for which no path to a stable product was found, and the other five were off by 0.8 eV on average (about 80%).", "In a random 44 steps with a whole barrier, a harder search from another seed moved that by a mean 0.04 eV (3%), and lowered no highest saddle by over 0.05 eV, but in two it found only a barrier 0.3 or 0.5 eV (5 or 48%) higher. Of eight with a partial or stray path, it lowered one by 1.05 eV (75% of those barriers' mean). Of 11 with no barrier, it gave a saddle in one. ", "Energies are electronic ones, extrapolated to no smearing, with no zero-point, thermal or entropy terms and no spin–orbit coupling. They hold for this slab and coverage, and the slab's size wasn't varied for this case.", "A surface that earlier steps prepared may not be in its lowest form. ", "A radical's barrier depends on the side from which it comes, and even a harder search can miss the best side. "], "doubts": ["Semilocal DFT spreads an unpaired electron too widely, which usually lowers a radical's barriers, and can remove them."], "reacting_bonds": {"mechanism_searched": "The radical binds to the reacting Si atom, and the bond parts. An attack on the bond's other atom is another step.", "site_and_mechanism": "directly", "bonds_to_form": ["Si72–C98"], "bonds_to_break": ["Si72–O70"]}, "outcome": "One saddle was found on the path. The step's largest rise is from the adsorbed complex to the products apart.", "values": [{"quantity": "barrier", "definition": "The energy of the saddle less that of the adsorbed complex. The path itself starts 0.19 eV above the latter, and no barrier between those two was calculated.", "eV": {"r²SCAN+rVV10": 2.86, "CCSD(T) on a cluster": 3.1, "HSE06-D3(BJ)": 2.95, "rev-vdW-DF2": 2.58, "RPBE": 2.36, "ωB97M-V on a cluster": 2.85}, "agreement": "The slab's 3 methods with dispersion span 0.37 eV, or 13% of r²SCAN+rVV10's value.", "zero_point_term_to_add_eV": {"r²SCAN+rVV10": -0.04}}, {"quantity": "saddle's energy from the gas", "definition": "The energy of the saddle less that of the reactants apart. It's negative where the saddle lies below the gas's level.", "eV": {"r²SCAN+rVV10": 2.48, "CCSD(T) on a cluster": 2.84, "HSE06-D3(BJ)": 2.7, "rev-vdW-DF2": 2.31, "RPBE": 2.68, "ωB97M-V on a cluster": 2.59}, "agreement": "The slab's 3 methods with dispersion agree on the sign, and span 0.39 eV, or 16% of r²SCAN+rVV10's value. RPBE, without dispersion, has the same sign as r²SCAN+rVV10.", "zero_point_term_to_add_eV": {"r²SCAN+rVV10": -0.02}}, {"quantity": "reverse barrier", "definition": "The energy of the saddle less that of the path's end.", "eV": {"r²SCAN+rVV10": 0.16, "CCSD(T) on a cluster": 0.34, "HSE06-D3(BJ)": 0.28, "rev-vdW-DF2": 0.07, "RPBE": 0.24, "ωB97M-V on a cluster": 0.3}, "agreement": "The slab's 3 methods with dispersion span 0.21 eV, or 131% of r²SCAN+rVV10's value.", "zero_point_term_to_add_eV": {"r²SCAN+rVV10": -0.01}}, {"quantity": "largest rise", "definition": "Each method's own largest rise from one state to a later one, between the reactants and the products, among the states that it calculated. In r²SCAN+rVV10 it's from the adsorbed complex to the products apart.", "eV": {"r²SCAN+rVV10": 3.05, "CCSD(T) on a cluster": 3.1, "HSE06-D3(BJ)": 2.95, "rev-vdW-DF2": 2.67, "RPBE": 2.68, "ωB97M-V on a cluster": 2.88}, "agreement": "The slab's 3 methods with dispersion span 0.38 eV, or 12% of r²SCAN+rVV10's value.", "zero_point_term_to_add_eV": {"r²SCAN+rVV10": -0.05}}, {"quantity": "adsorption energy", "definition": "The energy of the adsorbed complex less that of the reactants apart. It's negative where the gas binds, before it reacts. Only places near the reacting sites were searched.", "eV": {"r²SCAN+rVV10": -0.38, "CCSD(T) on a cluster": -0.26, "HSE06-D3(BJ)": -0.26, "rev-vdW-DF2": -0.27, "RPBE": 0.32, "ωB97M-V on a cluster": -0.26}, "agreement": "The slab's 3 methods with dispersion agree on the sign, and span 0.12 eV, or 32% of r²SCAN+rVV10's value. RPBE, without dispersion, has the opposite sign to r²SCAN+rVV10.", "zero_point_term_to_add_eV": {"r²SCAN+rVV10": 0.02}}, {"quantity": "reaction energy", "definition": "The energy of the products apart less that of the reactants apart. It's negative where the step releases energy. The surface after was relaxed from this path's end, and may not be in its lowest form.", "eV": {"r²SCAN+rVV10": 2.67, "CCSD(T) on a cluster": 2.8, "HSE06-D3(BJ)": 2.68, "rev-vdW-DF2": 2.41, "RPBE": 2.08, "ωB97M-V on a cluster": 2.62}, "agreement": "The slab's 3 methods with dispersion agree on the sign, and span 0.27 eV, or 10% of r²SCAN+rVV10's value. RPBE, without dispersion, has the same sign as r²SCAN+rVV10.", "zero_point_term_to_add_eV": {"r²SCAN+rVV10": -0.03}}, {"quantity": "reaction energy before anything leaves", "definition": "The energy of the path's end less that of the reactants apart.", "eV": {"r²SCAN+rVV10": 2.32, "CCSD(T) on a cluster": 2.5, "HSE06-D3(BJ)": 2.41, "rev-vdW-DF2": 2.24, "RPBE": 2.43, "ωB97M-V on a cluster": 2.29}, "agreement": "The slab's 3 methods with dispersion agree on the sign, and span 0.17 eV, or 7% of r²SCAN+rVV10's value. RPBE, without dispersion, has the same sign as r²SCAN+rVV10.", "zero_point_term_to_add_eV": {"r²SCAN+rVV10": -0.01}}, {"quantity": "desorption energy of what leaves", "definition": "The energy of the products apart less that of the path's end. It includes the surface's relaxation afterwards, and no barrier to it was searched for.", "eV": {"r²SCAN+rVV10": 0.35, "CCSD(T) on a cluster": 0.3, "HSE06-D3(BJ)": 0.27, "rev-vdW-DF2": 0.17, "RPBE": -0.36, "ωB97M-V on a cluster": 0.33}, "agreement": "The slab's 3 methods with dispersion agree on the sign, and span 0.18 eV, or 51% of r²SCAN+rVV10's value. RPBE, without dispersion, has the opposite sign to r²SCAN+rVV10.", "zero_point_term_to_add_eV": {"r²SCAN+rVV10": -0.02}}], "rate_constants": {"about": "log₁₀ of rates in s⁻¹ over one saddle at one site, by harmonic transition-state theory. Each takes its method's energies, and r²SCAN+rVV10's quantum vibrations of the atoms that the zero-point terms cover, with those under 50 cm⁻¹ raised to that. The spread is that of the methods with dispersion. It isn't the whole error, since tunnelling, other paths, anharmonic motion and the other atoms' entropy are left out. None is given where a barrier is too low for the theory, or from a molecule that the method binds by under 3kT. They haven't been checked against measurements, and aren't rates of growth or etching.", "tables": [{"of": "From the gas over the saddle. It's for a free site and an ideal gas at 1 Torr, and holds while adsorbed molecules mostly desorb again. None is given where they would mostly fill the site. The products lie above this saddle, so the whole step can be far slower.", "rates": [{"celsius": 25, "log10_per_second": {"r²SCAN+rVV10": -41.0, "CCSD(T) on a cluster": -47.1, "HSE06-D3(BJ)": -44.6, "rev-vdW-DF2": -38.1, "RPBE": -44.3, "ωB97M-V on a cluster": -42.9}, "spread_in_decades": 9.0}, {"celsius": 250, "log10_per_second": {"r²SCAN+rVV10": -22.8, "CCSD(T) on a cluster": -26.3, "HSE06-D3(BJ)": -24.9, "rev-vdW-DF2": -21.2, "RPBE": -24.7, "ωB97M-V on a cluster": -23.9}, "spread_in_decades": 5.1}, {"celsius": 600, "log10_per_second": {"r²SCAN+rVV10": -12.9, "CCSD(T) on a cluster": -15.0, "HSE06-D3(BJ)": -14.1, "rev-vdW-DF2": -11.9, "RPBE": -14.0, "ωB97M-V on a cluster": -13.5}, "spread_in_decades": 3.1}]}, {"of": "From the adsorbed complex over the saddle. The molecule can desorb instead, so this doesn't rank gases by how readily they react. The products lie above this saddle, so the whole step can be far slower.", "rates": [{"celsius": 25, "log10_per_second": {"r²SCAN+rVV10": -36.3, "CCSD(T) on a cluster": -40.3, "HSE06-D3(BJ)": -37.8, "rev-vdW-DF2": -31.4, "RPBE": null, "ωB97M-V on a cluster": -36.1}, "spread_in_decades": 8.9}, {"celsius": 250, "log10_per_second": {"r²SCAN+rVV10": -15.8, "CCSD(T) on a cluster": -18.1, "HSE06-D3(BJ)": -16.6, "rev-vdW-DF2": -13.0, "RPBE": null, "ωB97M-V on a cluster": -15.7}, "spread_in_decades": 5.1}, {"celsius": 600, "log10_per_second": {"r²SCAN+rVV10": -4.8, "CCSD(T) on a cluster": -6.2, "HSE06-D3(BJ)": -5.4, "rev-vdW-DF2": -3.2, "RPBE": null, "ωB97M-V on a cluster": -4.8}, "spread_in_decades": 3.0}]}, {"of": "Backwards from the path's end over the saddle. The molecule can desorb instead, so this doesn't rank gases by how readily they react.", "rates": [{"celsius": 25, "log10_per_second": {"r²SCAN+rVV10": 9.4, "CCSD(T) on a cluster": 6.4, "HSE06-D3(BJ)": 7.4, "rev-vdW-DF2": 10.9, "RPBE": null, "ωB97M-V on a cluster": 7.1}, "spread_in_decades": 4.5}, {"celsius": 250, "log10_per_second": {"r²SCAN+rVV10": 10.5, "CCSD(T) on a cluster": 8.8, "HSE06-D3(BJ)": 9.3, "rev-vdW-DF2": 11.4, "RPBE": null, "ωB97M-V on a cluster": 9.2}, "spread_in_decades": 2.6}, {"celsius": 600, "log10_per_second": {"r²SCAN+rVV10": 11.1, "CCSD(T) on a cluster": 10.1, "HSE06-D3(BJ)": 10.4, "rev-vdW-DF2": null, "RPBE": null, "ωB97M-V on a cluster": 10.3}}]}]}, "notes": ["A separate search over sites and conformers found no product of this equation alone that lies more than 0.05 eV below this path's."], "states": {"about": "All of these are r²SCAN+rVV10's, unless a key names another method. An atom's number is its place in the cell, and a bonded neighbour is any atom within about 1.3 times the sum of the covalent radii, which at a saddle can be a mere contact. Energies count from the surface before the step, with any arriving gas far away. An imaginary wavenumber is from DFT's curvature along a direction that the optimiser's model gave, so its size is a lower limit. Atoms' moments are Hirshfeld's. A slab's gap and edges are those of the whole thin slab at its k-points, surface states and underside included, so they aren't the material's own. Where a molecule has no bound empty level, its LUMO is a state of its box. The dipole is the whole cell's, and is positive where its positive end is on top.", "in_order": [{"state": "the surface before the step", "is": "a minimum", "lengths_Å": {"Si72–O70": 1.6}, "bonded_neighbours_Å": {"O70": "Si72 1.60, Si79 1.60", "Si72": "F93 1.56, F96 1.56, F92 1.57, O70 1.60"}, "bader_charges_e": {"O70": -1.67, "Si72": 3.39}, "gap_eV": {"r²SCAN+rVV10": 6.46, "HSE06-D3(BJ)": 7.63}, "band_edges_from_the_vacuum_eV": {"r²SCAN+rVV10": {"highest_filled": -8.77, "lowest_empty": -2.31}, "HSE06-D3(BJ)": {"highest_filled": -9.74, "lowest_empty": -2.11}}, "dipole_e_Å": -0.81, "angles_deg": {"Si72–O70–Si79": 141}}, {"state": "the arriving gas", "is": "a molecule of CF₃", "bonded_neighbours_Å": {"C98": "F100 1.32, F101 1.32, F99 1.32"}, "bader_charges_e": {"C98": 1.99}, "moments_muB": {"molecule": 1.0, "C98": 0.66, "F99": 0.11, "F100": 0.11, "F101": 0.11}, "homo_lumo_gap_eV": {"r²SCAN+rVV10": 3.85, "HSE06-D3(BJ)": 4.78}}, {"state": "the adsorbed complex", "is": "a minimum off the path, the lowest that was found with the gas whole, which may lie at another site", "energy_eV": -0.38, "lengths_Å": {"F101–H97": 2.15, "F99–O28": 2.81}, "bonded_neighbours_Å": {"O28": "Si24 1.60, Si21 1.61", "H97": "O60 0.96", "F99": "C98 1.32", "F101": "C98 1.33"}, "bader_charges_e": {"O28": -1.68, "H97": 0.63, "F99": -0.68, "F101": -0.67, "sum over the atoms from the gas": -0.01}, "moments_muB": {"cell": 1.0, "C98": 0.64, "F100": 0.11, "F101": 0.11, "F99": 0.11}, "gap_eV": {"r²SCAN+rVV10": 3.79, "HSE06-D3(BJ)": 4.8}, "dipole_e_Å": -0.78}, {"state": "the path's start", "is": "a minimum", "energy_eV": -0.19, "lengths_Å": {"Si72–C98": 3.65, "Si72–O70": 1.6}}, {"state": "the saddle", "is": "a saddle", "energy_eV": 2.48, "lengths_Å": {"Si72–C98": 1.97, "Si72–O70": 2.26}, "angles_deg": {"O70–Si72–C98": 74}, "imaginary_wavenumber_per_cm": 186, "bonded_neighbours_Å": {"O70": "Si79 1.66, Si72 2.26", "Si72": "F92 1.57, F96 1.58, F93 1.58, C98 1.97, O70 2.26", "C98": "F100 1.34, F101 1.34, F99 1.35, Si72 1.97"}, "bader_charges_e": {"O70": -1.0, "Si72": 3.27, "C98": 1.33}, "moments_muB": {"cell": 1.0, "O70": 0.7}, "gap_eV": {"r²SCAN+rVV10": 0.8, "HSE06-D3(BJ)": 2.14}, "dipole_e_Å": -0.85}, {"state": "the path's end", "is": "a minimum", "energy_eV": 2.32, "lengths_Å": {"Si72–C98": 1.92, "Si72–O70": 2.96}, "bonded_neighbours_Å": {"O70": "Si79 1.65", "Si72": "F92 1.56, F93 1.56, F96 1.57, C98 1.92", "C98": "F100 1.34, F101 1.34, F99 1.37, Si72 1.92"}, "bader_charges_e": {"O70": -0.89, "Si72": 3.29, "C98": 1.24}, "moments_muB": {"cell": 1.0, "O70": 0.83}, "gap_eV": {"r²SCAN+rVV10": 1.33, "HSE06-D3(BJ)": 2.91}, "dipole_e_Å": -0.75}, {"state": "the surface after the step", "is": "a minimum", "bonded_neighbours_Å": {"O70": "Si79 1.64"}, "bader_charges_e": {"O70": -0.9}, "moments_muB": {"cell": 1.0, "O70": 0.82}, "gap_eV": {"r²SCAN+rVV10": 2.03, "HSE06-D3(BJ)": 3.64}, "band_edges_from_the_vacuum_eV": {"r²SCAN+rVV10": {"highest_filled": -8.6, "lowest_empty": -6.57}, "HSE06-D3(BJ)": {"highest_filled": -9.61, "lowest_empty": -5.96}}, "dipole_e_Å": -0.75}, {"state": "the leaving gas", "is": "a molecule of SiCF₆", "lengths_Å": {"Si72–C98": 1.9}, "bonded_neighbours_Å": {"Si72": "F93 1.56, F92 1.56, F96 1.56, C98 1.90", "C98": "F100 1.35, F99 1.35, F101 1.35, Si72 1.90"}, "bader_charges_e": {"Si72": 3.28, "C98": 1.25}, "homo_lumo_gap_eV": {"r²SCAN+rVV10": 8.83, "HSE06-D3(BJ)": 9.59}}]}, "structures": {"about": "Positions in Å of the reacting groups and the atoms that hold them, with the vacuum along +z. The minima and saddles are r²SCAN+rVV10's. The slab is periodic in its plane, so two bonded atoms may be printed a cell apart.", "the path's start": "O70 9.95 6.29 15.39; Si72 8.68 7.22 15.69; Si79 11.51 6.32 15.01; F92 8.57 8.36 14.62; F93 8.83 7.89 17.10; F96 7.38 6.36 15.71; C98 9.45 4.24 17.66; F99 10.33 5.03 18.23; F100 8.75 3.56 18.55; F101 10.03 3.43 16.79", "the saddle": "O70 9.67 6.65 15.03; Si72 8.40 8.10 16.19; Si79 11.31 6.42 14.87; F92 9.43 9.13 15.60; F93 7.54 8.98 17.18; F96 7.31 7.53 15.21; C98 9.07 6.79 17.50; F99 10.42 6.73 17.55; F100 8.67 7.15 18.73; F101 8.60 5.56 17.27", "the path's end": "O70 9.69 6.58 14.92; Si72 8.02 8.47 16.49; Si79 11.33 6.41 14.89; F92 9.24 9.31 15.99; F93 7.09 9.35 17.38; F96 7.18 7.85 15.33; C98 8.67 7.05 17.61; F99 10.00 6.80 17.40; F100 8.54 7.34 18.91; F101 8.02 5.89 17.38"}, "notes_on_the_results": {"doubts": ["This is one patch of 1.5 nm² of one glass, whose sites differ from each other and from other patches'. It has strained small rings, and hollows about 5 Å deep. Its highest filled level lies at its back."]}, "run_times": ["search for the lowest product with the learned potential PET-MAD and D3(BJ), 2 runs (97 to 101 atoms): 303 to 509 s each on 16 vCPUs (AMD EPYC).", "r²SCAN+rVV10 relaxation, with the learned potential PET-MAD choosing the steps, 13 runs (93 to 101 atoms): 36 to 960 s each on 16 vCPUs (AMD EPYC, Intel Xeon).", "r²SCAN+rVV10 single point, with a search for lower electronic states, 16 runs (93 to 101 atoms): 72 to 252 s each on 16 vCPUs (AMD EPYC, Intel Xeon, Intel Xeon 6975P-C).", "r²SCAN+rVV10 relaxation of a molecule in the DFT code, with the learned potential PET-MAD choosing the steps, 5 runs (2 to 8 atoms): 11 to 47 s each on 8 vCPUs (AMD EPYC, Intel Xeon).", "r²SCAN+rVV10 single point of a molecule in the DFT code, with a search for lower electronic states, 4 runs (2 to 8 atoms): 17 to 50 s each on 8 vCPUs (AMD EPYC, AMD EPYC 9755, Intel Xeon).", "relaxations with the learned potential PET-MAD and D3(BJ) (97 atoms): 203 s on 8 vCPUs (Intel Xeon).", "search for the step's paths with the learned potential PET-MAD and D3(BJ) (101 atoms): 4,376 s on 16 vCPUs (AMD EPYC).", "starts for a second search with the learned potential PET-MAD and D3(BJ) (101 atoms): 293 s on 8 vCPUs (Intel Xeon).", "searches for saddles and their ends with a learned potential, and not DFT (101 atoms): 59 s on one shared H100.", "single points on a second search's paths with the learned potential PET-MAD and D3(BJ) (101 atoms): 81 s on 4 vCPUs (Intel Xeon).", "r²SCAN+rVV10 search for saddles and their ends in the DFT code, with the learned potential PET-MAD choosing the steps (101 atoms): 2,545 s on 16 vCPUs (Intel Xeon).", "first guesses at the step's saddles with the learned potential PET-MAD and D3(BJ) (101 atoms): 533 s on 16 vCPUs (AMD EPYC).", "relaxations with a learned potential, and not DFT (93 atoms): 21 s on one shared H100.", "checks of the proposed structures with the learned potential PET-MAD and D3(BJ) (101 atoms): 100 s on 8 vCPUs (Intel Xeon).", "rev-vdW-DF2 single point of a molecule in the DFT code, with a search for lower electronic states, 2 runs (4 to 8 atoms): 17 to 26 s each on 8 vCPUs (AMD EPYC).", "RPBE single point of a molecule in the DFT code, with a search for lower electronic states, 2 runs (4 to 8 atoms): 12 to 16 s each on 8 vCPUs (AMD EPYC).", "HSE06-D3(BJ) single point of a molecule in the DFT code, with a search for lower electronic states, 2 runs (4 to 8 atoms): 16 to 37 s each on 8 vCPUs (AMD EPYC).", "rev-vdW-DF2 single point, with a search for lower electronic states (97 atoms): 73 s on 16 vCPUs (Intel Xeon).", "RPBE single point, with a search for lower electronic states (97 atoms): 81 s on 16 vCPUs (Intel Xeon).", "HSE06-D3(BJ) single point, with a search for lower electronic states (97 atoms): 13 s on one H100.", "rev-vdW-DF2 single points on 4 structures in the DFT code, with a search for lower electronic states (101 atoms): 554 s on 16 vCPUs (Intel Xeon).", "RPBE single points on 4 structures in the DFT code, with a search for lower electronic states (101 atoms): 215 s on 16 vCPUs (Intel Xeon).", "HSE06-D3(BJ) single points on 4 structures in the DFT code, with a search for lower electronic states (101 atoms): 84 s on one H100.", "r²SCAN+rVV10 force constants by finite differences in the DFT code, 5 runs (93 to 101 atoms): 237 to 4,019 s each on 16 vCPUs (AMD EPYC, Intel Xeon).", "r²SCAN+rVV10 force constants by finite differences in the DFT code, 2 runs (4 to 8 atoms): 129 to 207 s each on 8 vCPUs (AMD EPYC).", "search for open lines to the bond with the learned potential PET-MAD and D3(BJ) (101 atoms): 1,197 s on 16 vCPUs (AMD EPYC).", "r²SCAN+rVV10 search for a direct attack in the DFT code, with the learned potential PET-MAD choosing the steps, 5 runs (101 atoms): 807 to 1,849 s each on 16 vCPUs (AMD EPYC, Intel Xeon).", "single points of a molecule or a capped cluster in HSE06-D3(BJ), ωB97M-V, r²SCAN+rVV10, in a triple-zeta basis, in the DFT code, 7 runs (4 to 13 atoms): 4 to 54 s each on 8 vCPUs (AMD EPYC, Intel Xeon).", "CCSD(T) of a molecule or a capped cluster in a triple-zeta basis, with MP2 in a quadruple-zeta one, in the DFT code, 2 runs (8 to 9 atoms): 25 to 39 s each on 16 vCPUs (AMD EPYC, Intel Xeon).", "CCSD(T) of a molecule or a capped cluster in a triple-zeta basis, with MP2 in a quadruple-zeta one, in the DFT code, 2 runs (4 to 5 atoms): 14 to 15 s each on 8 vCPUs (AMD EPYC).", "CCSD(T) of a molecule or a capped cluster in a triple-zeta basis, with MP2 in a quadruple-zeta one, in the DFT code, 3 runs (13 atoms): 59 to 457 s each on 32 vCPUs (AMD EPYC, Intel Xeon)."]}